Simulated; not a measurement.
{"fragment": "Zn(C2H5)F", "formula": "ZnC2H5F", "face": "Mo(110)", "about": "Part of a network of reactions for the thermal atomic layer deposition of Mo on itself. The slab was cut from the crystal at rev-vdW-DF2's lattice (a = 3.149 Å), and is 6.7 Å thick, with its lowest 50% of atoms held. In rev-vdW-DF2's tests of this slab with Cl, CO and an adatom, a finer k-mesh than the energies' moved an energy of adsorption by up to 0.03 eV (1.5%), a wider cell (where the site was the same) by 0.02 eV (0.8%), and more held layers by 0.02 eV (0.9%), where the percentages are of those energies' mean size. ", "method": "Plane-wave PAW DFT. rev-vdW-DF2 made the structures and vibrations, from starts that learned potentials proposed, and r²SCAN+rVV10, optB88-vdW and RPBE are single points on those structures. optB88-vdW is close kin to rev-vdW-DF2, so their agreement shows little, and RPBE has no dispersion, so it binds large fragments too weakly. A star marks what is adsorbed. Each fragment is alone in its cell on a clean face, where a film that grows is crowded and rough. Energies are electronic, with no zero-point energy unless they say so. The slab is Mo64, with its lowest 32 atoms held, in a cell of 1.12 nm² by 25 Å, with a dipole correction. Its k-mesh is 2×2 shifted for structures and 3×3 for energies, which are extrapolated from a Gaussian smearing of 0.2 eV. Each energy had a search for lower electronic states. rev-vdW-DF2's also tested for a magnet, and the other methods have spin only where it found one. Free molecules and solids were relaxed in rev-vdW-DF2 too, in cells and meshes of their own, and each method has one cutoff for them and the slab. Atoms count as bonded within 1.22 times the sum of their covalent radii plus 0.1 Å, and hollows of different stacking aren't told apart. Wavenumbers are with the slab held still, so by the reduced mass the stretch of a bond to one of its atoms is too low, by up to about half where that atom is much the lighter.", "search": "The learned potential PET-MAD relaxed 112 starts, which were made by docking it at random sites. It then tried 64 changes to the lowest. Another learned potential relaxed 144 more starts. DFT relaxed 6 of the proposed structures. Its state came from none of those searches' starts, but from a second search or a saddle's descent.", "known_errors": ["Against 9 binding energies of H, O and small molecules on Ru, Rh and Ir, derived from measurements, the mean absolute error was 0.33 eV (29% of the mean size) in rev-vdW-DF2, 0.49 (43%) in r²SCAN+rVV10, 0.33 (29%) in optB88-vdW and 0.29 (25%) in RPBE. In rev-vdW-DF2, all of them were too strong. RPBE's error is mostly that of NH₃ and two alkanes, which it binds too weakly or not at all. In rev-vdW-DF2, 7 differences between them of over 0.2 eV (0.61 on average) were 25% off, and 100% had the right sign. So rev-vdW-DF2 missed our pass mark (0.2 eV and 25%, with differences under 50% off and 85% right in sign). Trends between faces are barely tested. No measured case had a halogen, a precursor or a large ligand, or was on Mo or a compound.", "In all 26 whole reactions that were checked against tabulated enthalpies (of metal halides, carbonyls and RuO₄), all four methods put the way from the gaseous precursor to the film too far uphill, by a mean 1.6 to 1.9 eV a molecule (47% to 57% of the mean size). Their spread doesn't show this error, and how it's shared among the steps is unknown.", "A random 75 early fragments were searched again, about three times as hard and from another seed. In rev-vdW-DF2 that found a state over 0.1 eV lower (3% of a mean formation energy) in 6 of them, by at most 0.8 eV. The larger ones among them had had about 50 to 65 starts on PET-MAD, where later ones have 112."], "first_starts_that_became_something_else_on_PET-MAD": {"Zn(C2H5)* + F*": 76, "ZnF* + C2H5*": 13, "Zn* + C2H5* + F*": 10}, "adsorption_energy_eV": {"reaction": "Zn(C2H5)F(g) → Zn(C2H5)F*", "rev-vdW-DF2": -1.83, "r²SCAN+rVV10": -2.2, "optB88-vdW": -1.84, "RPBE": -0.53, "range": "1.67 eV, 104% of their mean size (0.37 eV without RPBE)", "signs": "agree"}, "formation_energy_eV": {"reaction": "Zn(solid) + 2 CH4(g) + HF(g) → Zn(C2H5)F* + 2 H2(g)", "rev-vdW-DF2": -0.06, "r²SCAN+rVV10": -0.1, "optB88-vdW": -0.15, "RPBE": 1.13, "range": "1.28 eV, 356% of their mean size (0.09 eV without RPBE)", "signs": "differ, but only by RPBE's"}, "desorption": {"about": "Whole, by detailed balance with an ideal gas, assuming that every collision sticks with no barrier, on 15 sites a nm². It may react sooner. The adsorbate's atoms vibrate harmonically on a rigid slab, with imaginary modes and those under 50 cm⁻¹ raised to that, which understates the entropy of what is loosely bound.", "°C": [200, 300, 400], "rev-vdW-DF2_zero_point_change_on_adsorbing_eV": -0.06, "free_energy_of_adsorption_at_10_Pa_eV": {"rev-vdW-DF2": [-0.56, -0.29, -0.03], "r²SCAN+rVV10": [-0.94, -0.67, -0.41], "optB88-vdW": [-0.58, -0.31, -0.05], "RPBE": [0.73, 1.0, 1.26]}, "log10_rate_constant_per_s": {"rev-vdW-DF2": [-2.1, 1.2, 3.6], "r²SCAN+rVV10": [-6.1, -2.0, 0.8], "optB88-vdW": [-2.2, 1.1, 3.5], "RPBE": [11.7, 12.6, 13.2], "range": [17.8, 14.6, 12.4], "range_without_RPBE": [4.0, 3.2, 2.8]}}, "in_rev-vdW-DF2": {"bonded": "Zn to 4 Mo; C to 1 Mo; H to 1 Mo; F to 1 Mo", "bonds_to_the_slab_Å": {"Zn1–Mo(s)": [2.62, 2.62, 2.83, 3.1], "C2–Mo(s)": [2.41], "H7–Mo(s)": [2.12], "F9–Mo(s)": [2.03]}, "own_bonds_Å": {"Zn1–C2": 2.27, "C2–H3": 1.13, "C2–H4": 1.1, "C2–C5": 1.52, "C5–H6": 1.11, "C5–H7": 1.14, "C5–H8": 1.1, "Zn1–F9": 2.24}, "bader_charge_e": -0.87, "bader_charges_e": {"Zn1": 0.28, "C2": -0.34, "H3": -0.04, "H4": -0.01, "C5": -0.03, "H6": 0.03, "H7": -0.07, "H8": 0.04, "F9": -0.71}, "work_function_eV": {"clean": 4.84, "with_it": 4.43}, "d_band_centre_of_the_bonded_atoms_when_clean_eV": -0.21, "largest_move_of_a_slab_atom_Å": 0.18, "wavenumbers_cm-1": "57 90 103 112 126 159 177 201 233 329 373 394 478 844 921 975 1150 1176 1291 1351 1392 1486 2525 2661 2902 2912 2995", "poses_and_their_eV_above_it_on_the_structures_mesh": [["Zn to 4 Mo; C to 1 Mo; H to 1 Mo; F to 1 Mo", 0.0], ["Zn to 4 Mo; C to 1 Mo; H to 1 Mo; F to 1 Mo", 0.1]], "structure_Å": "Zn1 0.00 0.00 2.01; C2 -0.97 -2.01 2.41; H3 -0.75 -1.37 3.31; H4 -2.07 -2.10 2.49; C5 -0.28 -3.34 2.69; H6 -0.53 -3.77 3.68; H7 -0.68 -4.17 2.01; H8 0.81 -3.27 2.62; F9 1.87 -1.21 2.18; Mo(s) -0.83 -1.53 0.05; Mo(s) -1.67 1.15 0.04; Mo(s) 2.02 -1.46 0.17; Mo(s) 1.11 1.20 -0.03; Mo(s) 0.14 -4.08 0.06"}, "doubts": ["Some of these results are doubtful; see the notes after them."], "notes_on_the_results": {"doubts": ["In DFT 4 of its 6 starts didn't stay whole, and the lowest of those became Zn(C2H5)* + F*, so this minimum may be a high and short-lived one, whose energy is no guide to how strongly the face binds it."]}, "run_times": ["a search for a fragment's poses with the learned potential PET-MAD (73 atoms): 601 s on 16 vCPUs (Intel Xeon).", "relaxations with a learned potential, and not DFT (73 atoms): 19 s on one shared H100.", "rev-vdW-DF2 relaxation of a slab, 7 runs (64 to 73 atoms): 29 to 518 s each on 16 vCPUs (AMD EPYC, Intel Xeon).", "rev-vdW-DF2 single point on a slab, with a search for lower electronic states, 3 runs (64 to 73 atoms): 20 to 281 s each on 16 vCPUs (AMD EPYC).", "r²SCAN+rVV10 single point on a slab, with a search for lower electronic states, 2 runs (64 to 73 atoms): 139 to 166 s each on 16 vCPUs (AMD EPYC).", "optB88-vdW single point on a slab, with a search for lower electronic states, 2 runs (64 to 73 atoms): 41 to 71 s each on 16 vCPUs (AMD EPYC).", "RPBE single point on a slab, with a search for lower electronic states, 2 runs (64 to 73 atoms): 45 to 136 s each on 16 vCPUs (AMD EPYC, Intel Xeon).", "rev-vdW-DF2 force constants of an adsorbate by finite differences in the DFT code, 2 runs (73 atoms): 496 to 653 s each on 16 vCPUs (Intel Xeon)."]}